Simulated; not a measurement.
{"formula": "MgZrPd", "space_group": "P-62m", "property": "electric field gradients and quadrupole couplings", "method": {"name": "r²SCAN", "program": "our DFT code", "known_error": "In our tests on 74 crystals, 83 quadrupole couplings of various elements lay typically 10% from the measured ones, and within 25% four times in five, though small ones can be far off."}, "notes": ["The gradients are for atoms at rest. Vzz is the tensor's principal value of largest size. A coupling is the size of eQVzz/h, for the isotope's tabulated quadrupole moment Q (Stone, IAEA, INDC(NDS)-0833, 2021). A site's number counts its element's sites in the structure's order."], "caution": "Some of these results are doubtful; see the notes after them.", "structure": {"cell": {"a": 7.366, "c": 3.636}, "sites": [["Mg", "3f", 0.253, 0, 0], ["Zr", "3g", 0.5883, 0, 0.5], ["Pd", "1b", 0, 0, 0.5], ["Pd", "2c", "1/3", "2/3", 0]], "relaxed_in": "r²SCAN", "starting_structure": "a calculated one from the Open Quantum Materials Database"}, "values": {"sites": {"Mg": {"Vzz_1e21_V_per_m2": 0.1, "asymmetry": 0.46, "Vzz_axis": "along c", "isotope": "25Mg", "quadrupole_coupling_size_MHz": 0.469, "highest_NQR_line_MHz": 0.135}, "Zr": {"Vzz_1e21_V_per_m2": -3.51, "asymmetry": 0.96, "isotope": "91Zr", "quadrupole_coupling_size_MHz": 14.9, "highest_NQR_line_MHz": 3.97}, "Pd1": {"Vzz_1e21_V_per_m2": 4.51, "asymmetry": 0.0, "isotope": "105Pd", "quadrupole_coupling_size_MHz": 72.0, "highest_NQR_line_MHz": 21.6}, "Pd2": {"Vzz_1e21_V_per_m2": 9.32, "asymmetry": 0.0, "isotope": "105Pd", "quadrupole_coupling_size_MHz": 149, "highest_NQR_line_MHz": 44.6}}}, "ground_state": {"method": "r²SCAN", "program": "our DFT code", "energy_above_hull_meV_per_atom": 52, "magnetic_order": "none"}, "notes_on_the_results": {"notes": ["The gradient at Pd1 and Pd2 is what is left of large parts that cancel. In our repeats of gradients over 0.3 × 10²¹ V/m² that passed our other checks, our DFT code's and VASP's sizes differed by over a quarter at 3 of 36 sites of Pd and 12 of 55 of Pt.", "At Zr, Pd1 and Pd2, a coarser mesh of k-points may change the gradient by up to a quarter, or by 0.04 × 10²¹ V/m² where it is small.", "Where the asymmetry is near 1, Vzz's sign and axis say little."]}, "run_times": {"this_property": ["Our DFT code, r²SCAN single point with electric field gradients (9 atoms, 2,783 k-points): 18 s on 16 vCPUs (AMD EPYC).", "Our DFT code, r²SCAN single point with electric field gradients (9 atoms, 1,458 k-points): 44 s on 4 vCPUs (AMD EPYC).", "Together these used 7.7 vCPU-minutes."]}}